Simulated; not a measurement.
{"step": "NHNH* → NHN* + H*", "face": "Ru(10-11)", "about": "Part of a network of reactions for the thermal atomic layer deposition of Ru on itself. The slab was cut from the crystal at rev-vdW-DF2's lattice (a = 2.711, c = 4.276 Å), and is 6.5 Å thick, with its lowest 50% of atoms held. In rev-vdW-DF2 its surface energy is 10% above that of the lowest face that was tried, (0001). In rev-vdW-DF2's tests of this slab with Cl, CO and an adatom, a finer k-mesh than the energies' moved an energy of adsorption by up to 0.02 eV (1.0%), a wider cell (where the site was the same) by 0.008 eV (0.4%), and more held layers by 0.09 eV (4.8%), where the percentages are of those energies' mean size.", "method": "Plane-wave PAW DFT in our DFT code. rev-vdW-DF2 made the structures and vibrations, from starts that learned potentials proposed, and r²SCAN+rVV10, optB88-vdW and RPBE are single points on those structures. optB88-vdW is close kin to rev-vdW-DF2, so their agreement shows little, and RPBE has no dispersion, so it binds large fragments too weakly. A star marks what is adsorbed. Each fragment is alone in its cell on a clean face, where a film that grows is crowded and rough. Energies are electronic, with no zero-point energy unless they say so. The slab is Ru56, with its lowest 28 atoms held, in a cell of 0.93 nm² by 22.5 Å, with a dipole correction. Its k-mesh is 2×2 shifted for structures and 3×3 for energies, which are extrapolated from a Gaussian smearing of 0.2 eV. Each energy had a search for lower electronic states. rev-vdW-DF2's also tested for a magnet, and the other methods have spin only where it found one. Wavenumbers are with the slab held still, so by the reduced mass the stretch of a bond to one of its atoms is too low, by up to about half where that atom is much the lighter. Reactants and products are each at their lowest found, and apart, from runs that aren't among those timed here. Free molecules and solids were relaxed in rev-vdW-DF2 too, in cells and meshes of their own, and each method has one cutoff for them and the slab. Atoms count as bonded within 1.22 times the sum of their covalent radii plus 0.1 Å, and hollows of different stacking aren't told apart.", "search": "The learned potential PET-MAD began 18 scans and 40 guesses with the bonds half made, and refined the lowest, which it also tried at 24 other places. Another learned potential climbed from 32 copies of the lowest tops. DFT tried 2 of the lowest paths, and a lower one may exist. Moves between sites and conformers are taken to be faster than the step. One calculator jumped between all these structures, which is the likely cause of any warning on its trajectory's energy.", "known_errors": ["Against 15 barriers of small molecules on Ru, Rh, Ir and NiAl, derived from measurements (three are those of functionals that match molecular beams, one of them RPBE), the mean absolute error was 0.41 eV (46% of the mean size) in rev-vdW-DF2, 0.50 (55%) in r²SCAN+rVV10, 0.35 (39%) in optB88-vdW and 0.16 (18%) in RPBE. On average rev-vdW-DF2 put the 7 from the gas 0.56 eV (77%) too low, the 5 splittings on the surface 0.29 eV (31%) too low and the 3 recombinations 0.28 eV (22%) too high. In rev-vdW-DF2, 29 differences between them of over 0.2 eV (0.87 on average) were 58% off, and 86% had the right sign. So rev-vdW-DF2 missed our pass mark (0.2 eV and 25%, with differences under 50% off and 85% right in sign). RPBE met it. Trends between faces are barely tested. No measured case had a halogen, a precursor or a large ligand, or was on Mo or a silicide.", "A random 162 steps were searched again on PET-MAD alone, about three times as hard and from another seed. In rev-vdW-DF2 its top was over 0.1 eV lower (about 14% of a typical barrier) in 24, and that much higher in 11. Only 10 of the lower ones were converged saddles that lead to the products, and those were at most 0.5 eV lower.", "As a test of the program alone, VASP made r²SCAN+rVV10 single points on the same structures for 1099 steps of smaller fragments without spin. Its barriers differed from our DFT code's by a mean 0.004 eV (0.6% of their mean size), and by at most 0.03."], "outcome": "The top is a saddle that was converged on DFT's forces, with a negative curvature along its mode. DFT relaxations from its two sides gave the structures before and after it. Those could stop at 0.05 eV/Å, so either may be a shelf and no true minimum.", "top_above_the_reactants_eV": {"rev-vdW-DF2": 0.99, "r²SCAN+rVV10": 1.01, "optB88-vdW": 1.04, "RPBE": 1.01, "range": "0.05 eV, 5% of their mean size (0.05 eV without RPBE)"}, "top_above_the_free_molecule_eV": {"rev-vdW-DF2": -2.42, "r²SCAN+rVV10": -2.67, "optB88-vdW": -2.28, "RPBE": -1.39, "range": "1.28 eV, 58% of their mean size (0.39 eV without RPBE)", "signs": "agree"}, "reaction_energy_eV": {"rev-vdW-DF2": -0.14, "r²SCAN+rVV10": -0.21, "optB88-vdW": -0.07, "RPBE": -0.09, "range": "0.14 eV, 110% of their mean size (0.14 eV without RPBE)", "signs": "agree"}, "rates": {"about": "By transition-state theory, at kT/h over the highest in free energy of the top and the two sides, with no tunnelling, diffusion or count of equivalent paths. Where two fragments meet, a constant is per site, and is to be multiplied by both coverages. The adsorbate's atoms vibrate harmonically on a rigid slab, with imaginary modes and those under 50 cm⁻¹ raised to that, which understates the entropy of what is loosely bound.", "°C": [200, 300, 400], "forward": {"rev-vdW-DF2_zero_point_change_to_the_top_eV": -0.19, "rev-vdW-DF2_prefactor_over_the_top_at_300_°C_per_s": "1.3e+13", "log10_rate_constant_per_s": {"rev-vdW-DF2": [4.5, 6.0, 7.2], "r²SCAN+rVV10": [4.2, 5.9, 7.0], "optB88-vdW": [4.0, 5.6, 6.8], "RPBE": [4.3, 5.9, 7.0], "range": [0.5, 0.4, 0.4], "range_without_RPBE": [0.5, 0.4, 0.4]}}, "backward": {"rev-vdW-DF2_zero_point_change_to_the_top_eV": -0.03, "rev-vdW-DF2_prefactor_over_the_top_at_300_°C_per_s": "1.2e+13", "log10_rate_constant_per_s": {"rev-vdW-DF2": [1.3, 3.5, 4.9], "r²SCAN+rVV10": [0.4, 2.6, 4.2], "optB88-vdW": [1.5, 3.6, 5.0], "RPBE": [1.7, 3.7, 5.2], "range": [1.3, 1.1, 1.0], "range_without_RPBE": [1.1, 1.0, 0.8]}}, "from_the_gas": {"about": "Of an ideal gas that is trapped at every collision, and then either leaves or takes this step, on 15 sites a nm².", "collisions_per_site_and_s_at_10_Pa": [15000.0, 13000.0, 12000.0], "log10_chance_per_collision": {"rev-vdW-DF2": [0.0, 0.0, 0.0], "r²SCAN+rVV10": [0.0, 0.0, 0.0], "optB88-vdW": [0.0, 0.0, 0.0], "RPBE": [0.0, 0.0, 0.0], "range": [0.0, 0.0, 0.0], "range_without_RPBE": [0.0, 0.0, 0.0]}}}, "in_rev-vdW-DF2": {"apart": {"NHNH*": "N to 2 Ru (×2)", "H*": "H to 3 Ru", "NHN*": "N to 2 Ru (×2)"}, "along_the_path": {"before": {"eV_against_the_top_on_the_structures_mesh": -1.0, "parting_N3–H4_Å": 1.03, "bonded": "N to 2 Ru (×2)"}, "top": {"eV_against_the_top_on_the_structures_mesh": 0.0, "parting_N3–H4_Å": 1.49, "bonded": "N to 2 Ru (×2); H to 1 Ru"}, "after": {"eV_against_the_top_on_the_structures_mesh": -0.99, "parting_N3–H4_Å": 2.81, "bonded": "N to 2 Ru (×2); H to 3 Ru"}}, "at_the_top": {"bonds_to_the_slab_Å": {"N1–Ru(s)": [2.08, 2.08], "N3–Ru(s)": [1.99, 2.13], "H4–Ru(s)": [1.7]}, "own_bonds_Å": {"N1–H2": 1.03, "N1–N3": 1.4}, "bader_charge_e": -0.73, "bader_charges_e": {"N1": -0.68, "H2": 0.4, "N3": -0.52, "H4": 0.07}, "work_function_eV": {"clean": 5.2, "with_it": 4.83}, "d_band_centre_of_the_bonded_atoms_when_clean_eV": -1.38, "largest_move_of_a_slab_atom_Å": 0.1, "wavenumbers_cm-1": "1131i 267 337 414 440 493 618 650 899 1220 1673 3314", "structure_Å": "N1 0.00 0.00 1.34; H2 0.09 -0.38 2.29; N3 -0.08 1.40 1.34; H4 1.28 1.99 1.47; Ru(s) 1.19 -0.67 -0.23; Ru(s) -1.49 -0.71 0.08; Ru(s) 1.22 2.03 -0.22; Ru(s) -1.46 2.09 0.09"}}, "notes": ["No barrier was sought between the gas and its adsorbed state."], "run_times": ["a search for a fragment's poses with the learned potential PET-MAD (60 atoms): 101 s on 16 vCPUs (Intel Xeon).", "a search for a step's saddles with the learned potential PET-MAD (60 atoms): 219 s on 16 vCPUs (AMD EPYC).", "rev-vdW-DF2 search for a saddle and its ends in our DFT code, with the learned potential PET-MAD choosing the steps (60 atoms): 1,600 s on 16 vCPUs (Intel Xeon).", "rev-vdW-DF2 relaxation of a slab in our DFT code (56 atoms): 27 s on 16 vCPUs (AMD EPYC).", "rev-vdW-DF2 single point on a slab in our DFT code, with a search for lower electronic states, 3 runs (56 to 60 atoms): 19 to 322 s each on 16 vCPUs (AMD EPYC, Intel Xeon).", "r²SCAN+rVV10 single point on a slab in our DFT code, with a search for lower electronic states, 2 runs (56 to 60 atoms): 134 to 442 s each on 16 vCPUs (AMD EPYC, Intel Xeon).", "optB88-vdW single point on a slab in our DFT code, with a search for lower electronic states, 2 runs (56 to 60 atoms): 45 to 122 s each on 16 vCPUs (AMD EPYC, Intel Xeon).", "RPBE single point on a slab in our DFT code, with a search for lower electronic states, 2 runs (56 to 60 atoms): 64 to 65 s each on 16 vCPUs (Intel Xeon).", "searches for saddles and their ends with a learned potential, and not DFT (60 atoms): 14 s on one shared H100.", "rev-vdW-DF2 force constants of an adsorbate by finite differences in our DFT code (60 atoms): 408 s on 16 vCPUs (Intel Xeon)."]}